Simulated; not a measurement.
{"formula": "AlN", "space_group": "P6_3mc", "property": "relaxed structure and ground state", "method": {"name": "revPBE", "program": "dft", "in_general": "The crystal is relaxed with density functional theory in a plane-wave PAW code, using revPBE, a GGA functional, with spin. DFT starts from a learned potential's guess (PET-MAD or PET-OMat) where that lies near the starting structure, and from the starting structure too where the guess goes far. A few collinear magnetic orders are tried wherever a moment survives, and the relaxation keeps the starting symmetry unless such an order lowers it. All this is at 0 K, for perfectly ordered crystals, without zero-point energy, spin–orbit coupling, a Hubbard U or long-range dispersion forces."}, "values": {"volume_Å3_per_atom": 10.79, "density_g_per_cm3": 3.15, "formation_energy_eV_per_atom": -1.235, "band_gap_eV": 3.94, "least_direct_gap_eV": 3.94, "magnetic_order": "none"}, "structure": {"cell": {"a": 3.145, "c": 5.042}, "sites": [["Al", "2b", "1/3", "2/3", 0], ["N", "2b", "1/3", "2/3", 0.3815]], "relaxed_in": "revPBE", "starting_structure": "a measured one from the Crystallography Open Database", "before_relaxation": {"space_group": "P6_3mc", "cell": {"a": 3.111, "c": 4.978}, "sites": [["Al", "2b", "1/3", "2/3", 0], ["N", "2b", "1/3", "2/3", 0.385]]}}, "measured": ["Measured at an unlisted temperature: a = 3.111 Å and c = 4.978 Å (Wyckoff, Crystal Structures, volume 1, 1963; COD 9008860). The relaxed volume is 3.5% larger. In the measured cell, the relaxed fractional coordinates put every atom within 0.01 Å of its measured place."], "notes_on_the_results": {"notes": ["Relaxed AlN: space group P6_3mc, 4 atoms in the primitive cell, 10.79 Å³ per atom, 3.15 g/cm³", "Neighbours: Al has 4 N (3 at 1.91 and 1 at 1.92 Å) [AlN₄ tetrahedron]. N has 4 Al (3 at 1.91 and 1 at 1.92 Å). The shortest Al–Al distance is 3.11 Å.", "Formation energy: −1.235 eV per atom, from fcc Al (space group Fm-3m) and N₂ molecules.", "Magnetism: no moments survive from a start with parallel spins.", "Band gap (revPBE): 3.94 eV, direct, at Γ."]}, "run_times": {"this_calculation": ["revPBE single point, 2 runs (4 atoms): 1 s (1,152 k-points) and 2 s (320 k-points, spin-polarised) on 4 vCPUs (Intel Xeon).", "revPBE relaxation (4 atoms, 320 k-points, 6 steps): 10 s on 4 vCPUs (Intel Xeon).", "revPBE single point with band energies, 2 runs (4 atoms, 245 k-points): 1 s (bands at 3 k-points) and 3 s (bands at 125 k-points) on 4 vCPUs (Intel Xeon).", "Together these used 68 vCPU-seconds."]}}